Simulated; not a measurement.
{"formula": "Ag3OsCl8", "space_group": "C222", "property": "band gap", "method": {"name": "HSE06, without phonons or spin–orbit coupling", "program": "dft", "known_error": "In our one test on a magnet of a 4d or 5d metal HSE06's gap was about 2 eV wider than the measured one, and in 44 magnetic insulators of 3d metals it missed by 0.7 eV on average."}, "notes": ["Whether the gap is direct is judged in the zone of the magnetic cell, which is twice as large as the crystal's primitive cell and folds its bands.", "HSE06 with spin–orbit coupling isn't set up here for magnets.", "Spin–orbit coupling, which is left out, may change this gap.", "The remaining notes are on the crystal's structure and ground state.", "The ground state's two gaps alone don't show whether spin–orbit coupling has inverted the bands.", "The magnetic orders were compared without spin–orbit coupling, which is strong on Os, and can change which is lowest.", "r²SCAN+rVV10 can choose the wrong magnetic order, or give one to a crystal that really has none."], "values": {"band_gap_eV": 0.3, "gap_type": "indirect", "least_direct_gap_eV": 0.34, "band_gap_with_spin_orbit_eV": null}, "structure": {"cell": {"a": 7.044, "b": 10.63, "c": 7.894}, "sites": [["Ag", "2a", 0, 0, 0], ["Ag", "4k", 0.25, 0.25, 0.7657], ["Os", "2d", 0, 0, 0.5], ["Cl", "4g", 0, 0.2325, 0], ["Cl", "4h", 0, 0.219, 0.5], ["Cl", "8l", 0.2345, -0.0033, 0.7063]], "relaxed_in": "r²SCAN+rVV10", "starting_structure": "a calculated one from the Alexandria database"}, "ground_state": {"method": "r²SCAN+rVV10", "program": "dft", "energy_above_hull_meV_per_atom": 39, "band_gap_eV": 0.06, "band_gap_with_spin_orbit_eV": 0.07, "magnetic_order": "antiferromagnetic"}, "run_times": {"this_property": ["HSE06 single point with band energies, 2 runs (24 atoms, 16 k-points, bands at 4 k-points, spin-polarised): 72 to 73 s each on 16 vCPUs (AMD EPYC).", "HSE06 single point with band energies (24 atoms, 16 k-points, bands at 4 k-points, spin-polarised): 2.1 min on 32 vCPUs (Intel Xeon).", "PBEsol+U single point, 6 runs (24 atoms, 9 k-points, spin-polarised): 11 to 31 s each on 4 vCPUs, summing to 1.7 min.", "PBEsol+U search for the lowest filling of the orbitals (24 atoms, 9 k-points, spin-polarised, light settings): 2.5 min on 4 vCPUs (AMD EPYC).", "Together these used 2.1 vCPU-hours."]}}